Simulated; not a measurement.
{"formula": "ZnC2O4", "space_group": "P2_1/c", "property": "phonon spectrum", "method": {"name": "harmonic phonons by finite displacements in r²SCAN", "program": "The DFT code for the forces and phonopy 4.13 for the interpolation, with our own scripts for the force constants and sums", "known_error": "In our tests of r²SCAN on insulators without moments, the highest optical frequency at Γ, without any longitudinal shift, was typically 1.3% from the measured one (91 crystals) and the entropy at 298 K 1.2% (62), with nine in ten within about 6 and 4%, but one soft polar mode was 30% too low."}, "notes": ["The force constants are from frozen waves at 12 distinct wavevectors, on a superlattice that is at least 10 Å across.", "The LO–TO splitting is from Born charges and ε∞ found by perturbation theory with r²SCAN.", "The optical frequencies at Γ are without the shift of the longitudinal modes.", "The sums over the modes are given whether or not the crystal survives to each temperature, and leave out anharmonicity and thermal expansion.", "An instability between the calculated wavevectors could be missed, as could a weak one to a uniform strain.", "The Debye temperature is that of a Debye spectrum with the same mean frequency, and can lie far from the usual one, which rests on the sound waves.", "The dispersion's lines are in the reciprocal axes of the conventional cell, and run from Γ up to the wave that doubles the primitive cell. A point with * is interpolated, which is least sure for the lowest branches, and can make a real mode imaginary. At ζ = 0 the longitudinal modes have their shift for that direction.", "Wavevectors q are in the reciprocal axes of the conventional cell.", "The remaining notes are on the crystal's structure and ground state.", "The gap in r²SCAN is typically 20 to 30% too narrow, by our tests."], "structure": {"cell": {"a": 5.331, "b": 5.118, "c": 6.132, "beta": 119.68}, "sites": [["Zn", "2a", 0, 0, 0], ["C", "4e", 0.4554, 0.1182, 0.9101], ["O", "4e", 0.2015, 0.2029, 0.8223], ["O", "4e", 0.3574, 0.7099, 0.6351]], "relaxed_in": "r²SCAN", "starting_structure": "a calculated one from the Materials Project"}, "values": {"has_imaginary_modes": false, "highest_frequency_cm-1": 1761, "optical_frequencies_at_gamma_cm-1": [60, 72, 92, 120, 159, 174, 208, 215, 222, 228, 236, 241, 242, 256, 266, 328, 332, 477, 480, 520, 530, 531, 577, 617, 622, 811, 813, 820, 825, 920, 922, 1348, 1352, 1475, 1486, 1618, 1619, 1628, 1635], "highest_longitudinal_frequency_at_gamma_cm-1": 1761, "frequencies_at_zone_boundary_cm-1": {"q = (1/2, 0, 0)": [49, 52, 91, 106, 113, 120, 147, 183, 201, 203, 207, 223, 225, 246, 254, 256, 282, 292, 353, 356, 464, 482, 521, 535, 555, 567, 625, 626, 804, 805, 820, 825, 919, 924, 1338, 1339, 1473, 1482, 1608, 1641, 1649, 1743], "q = (0, 1/2, 1/2)": [50, 50, 86, 86, 115, 115, 151, 151, 170, 170, 213, 213, 228, 228, 233, 233, 262, 262, 330, 330, 479, 479, 538, 538, 561, 561, 620, 620, 817, 817, 820, 820, 921, 921, 1357, 1357, 1481, 1481, 1616, 1616, 1634, 1634], "q = (1/2, 0, 1/2)": [52, 52, 98, 98, 131, 131, 157, 157, 171, 171, 222, 222, 232, 232, 248, 248, 299, 299, 355, 355, 471, 471, 531, 531, 563, 563, 626, 626, 805, 805, 823, 823, 921, 921, 1339, 1339, 1478, 1478, 1628, 1628, 1706, 1706], "q = (1/2, 1/2, 1/2)": [54, 54, 98, 98, 129, 129, 160, 160, 186, 186, 223, 223, 229, 229, 254, 254, 280, 280, 355, 355, 478, 478, 534, 534, 561, 561, 626, 626, 808, 808, 820, 820, 920, 920, 1341, 1341, 1478, 1478, 1652, 1652, 1661, 1661], "q = (1/2, 1/2, 0)": [58, 58, 102, 102, 144, 144, 168, 168, 181, 181, 214, 214, 223, 223, 251, 251, 282, 282, 358, 358, 473, 473, 534, 534, 563, 563, 626, 626, 810, 810, 820, 820, 920, 920, 1343, 1343, 1475, 1475, 1622, 1622, 1685, 1685], "q = (0, 1/2, 0)": [80, 80, 87, 87, 110, 110, 129, 129, 200, 200, 210, 210, 222, 222, 239, 239, 262, 262, 331, 331, 478, 478, 535, 535, 560, 560, 620, 620, 819, 819, 822, 822, 920, 920, 1364, 1364, 1478, 1478, 1614, 1614, 1636, 1636], "q = (0, 0, 1/2)": [85, 85, 88, 88, 106, 106, 163, 163, 193, 193, 206, 206, 223, 223, 232, 232, 262, 262, 332, 332, 480, 480, 535, 535, 562, 562, 619, 619, 815, 815, 825, 825, 921, 921, 1359, 1359, 1480, 1480, 1621, 1621, 1629, 1629]}, "dispersion_cm-1": {"(ζ, 0, 0)": {"ζ = 0": [0, 0, 0, 72, 87, 92, 120, 163, 174, 211, 215, 222, 228, 236, 241, 245, 256, 266, 332, 378, 477, 491, 521, 530, 531, 577, 617, 622, 811, 814, 820, 825, 920, 922, 1348, 1355, 1475, 1486, 1618, 1628, 1635, 1743], "ζ = 1/4*": [39, 41, 80, 94, 103, 143, 150, 151, 167, 196, 207, 217, 232, 236, 242, 249, 270, 299, 342, 363, 476, 479, 521, 532, 545, 573, 621, 623, 808, 809, 820, 825, 921, 922, 1344, 1347, 1474, 1484, 1614, 1633, 1642, 1743], "ζ = 1/2": [49, 52, 91, 106, 113, 120, 147, 183, 201, 203, 207, 223, 225, 246, 254, 256, 282, 292, 353, 356, 464, 482, 521, 535, 555, 567, 625, 626, 804, 805, 820, 825, 919, 924, 1338, 1339, 1473, 1482, 1608, 1641, 1649, 1743]}, "(0, ζ, 0)": {"ζ = 0": [0, 0, 0, 60, 92, 118, 122, 159, 193, 208, 216, 222, 228, 236, 242, 252, 256, 266, 328, 335, 479, 480, 520, 531, 552, 577, 617, 622, 813, 820, 825, 828, 920, 922, 1352, 1375, 1475, 1486, 1618, 1619, 1628, 1635], "ζ = 1/4": [44, 58, 59, 79, 102, 110, 117, 157, 195, 196, 215, 225, 228, 233, 238, 241, 258, 265, 329, 334, 478, 479, 524, 539, 549, 573, 618, 621, 815, 820, 823, 826, 920, 922, 1356, 1372, 1475, 1483, 1615, 1617, 1632, 1636], "ζ = 1/2": [80, 80, 87, 87, 110, 110, 129, 129, 200, 200, 210, 210, 222, 222, 239, 239, 262, 262, 331, 331, 478, 478, 535, 535, 560, 560, 620, 620, 819, 819, 822, 822, 920, 920, 1364, 1364, 1478, 1478, 1614, 1614, 1636, 1636]}, "(0, 0, ζ)": {"ζ = 0": [0, 0, 0, 72, 92, 120, 138, 172, 174, 215, 216, 222, 228, 236, 241, 245, 256, 266, 332, 335, 477, 480, 530, 531, 556, 577, 617, 622, 811, 820, 825, 825, 920, 922, 1348, 1371, 1475, 1486, 1618, 1620, 1628, 1635], "ζ = 1/4*": [47, 61, 65, 78, 111, 111, 137, 173, 177, 209, 213, 224, 225, 226, 232, 240, 256, 266, 331, 335, 479, 480, 531, 535, 555, 573, 617, 622, 812, 819, 824, 825, 920, 922, 1351, 1367, 1476, 1484, 1618, 1623, 1626, 1634], "ζ = 1/2": [85, 85, 88, 88, 106, 106, 163, 163, 193, 193, 206, 206, 223, 223, 232, 232, 262, 262, 332, 332, 480, 480, 535, 535, 562, 562, 619, 619, 815, 815, 825, 825, 921, 921, 1359, 1359, 1480, 1480, 1621, 1621, 1629, 1629]}}, "density_of_states": {"bin_width_cm-1": 100, "percent_of_modes": [8, 16, 18, 5, 5, 10, 5, 0, 10, 5, 0, 0, 0, 5, 5, 0, 9, 1]}, "mean_frequency_cm-1": 609, "mean_frequency_by_element_cm-1": {"Zn": 155, "C": 982, "O": 536}, "debye_temperature_of_the_mean_frequency_K": 1168, "widest_gap_cm-1": 414, "branch_groups": [{"branches": 18, "range_cm-1": [0, 312], "kinetic_energy_percent": {"O": 61, "Zn": 29, "C": 11}}, {"branches": 2, "range_cm-1": [328, 379], "kinetic_energy_percent": {"O": 53, "Zn": 36, "C": 11}}, {"branches": 2, "range_cm-1": [464, 493], "kinetic_energy_percent": {"O": 92}}, {"branches": 4, "range_cm-1": [520, 579], "kinetic_energy_percent": {"O": 60, "C": 39}}, {"branches": 2, "range_cm-1": [617, 628], "kinetic_energy_percent": {"O": 84, "C": 16}}, {"branches": 4, "range_cm-1": [804, 828], "kinetic_energy_percent": {"C": 55, "O": 45}}, {"branches": 2, "range_cm-1": [916, 924], "kinetic_energy_percent": {"O": 77, "C": 23}}, {"branches": 2, "range_cm-1": [1338, 1375], "kinetic_energy_percent": {"O": 54, "C": 46}}, {"branches": 2, "range_cm-1": [1473, 1486], "kinetic_energy_percent": {"C": 67, "O": 33}}, {"branches": 4, "range_cm-1": [1608, 1761], "kinetic_energy_percent": {"C": 73, "O": 27}}], "zero_point_energy_meV_per_atom": 113.2, "vibrational_free_energy_meV_per_atom": {"50 K": 113, "100 K": 111, "200 K": 103, "298 K": 89, "600 K": 17, "1000 K": -126}, "vibrational_entropy_J_per_K_mol_atoms": {"50 K": 1.4, "100 K": 4.7, "200 K": 11.1, "298 K": 16.4, "600 K": 28.7, "1000 K": 39.6}, "isochoric_heat_capacity_J_per_K_mol_atoms": {"50 K": 2.8, "100 K": 6.8, "200 K": 11.8, "298 K": 14.9, "600 K": 20.0, "1000 K": 22.7}, "isochoric_specific_heat_at_298_K_J_per_g_K": 0.679, "mean_on_site_force_constant_N_per_m": {"Zn": 145, "C": 890, "O": 439}, "rms_displacement_along_one_axis_at_298_K_Å": {"Zn": 0.126, "C": 0.087, "O": 0.101}, "rms_displacement_along_one_axis_at_0_K_Å": {"Zn": 0.051, "C": 0.053, "O": 0.06}, "rms_displacement_by_axis_at_298_K_Å": {"Zn": {"a": 0.073, "b": 0.136, "c": 0.14}, "C": {"a": 0.072, "b": 0.094, "c": 0.092}, "O": {"a": 0.077, "b": 0.11, "c": 0.11}}}, "ground_state": {"method": "r²SCAN", "program": "dft", "energy_above_hull_meV_per_atom": 81, "magnetic_order": "none"}, "notes_on_the_results": {"notes": ["The zone's boundary is listed only where a wave doubles the cell. The softest mode there has 95% of its kinetic energy on Zn. Zn moves furthest."]}, "run_times": {"this_property": ["r²SCAN single point, 25 runs (14 atoms, 96 k-points): 12 to 16 s each on 4 vCPUs (AMD EPYC), summing to 5.4 min.", "r²SCAN single point, 80 runs (28 atoms, 48 k-points): 8 to 15 s each on 16 vCPUs, summing to 13 min.", "r²SCAN single point, 44 runs (56 atoms, 24 k-points): 11 to 32 s each on 16 vCPUs (AMD EPYC), summing to 11 min.", "r²SCAN DFPT permittivity and Born charges with their ground state (14 atoms, 72 k-points, further k-points of its own for the field's response): 8 s on 16 vCPUs (AMD EPYC).", "phonopy, phonon spectrum and thermal properties from given force constants (14 atoms): 5 s on 4 vCPUs (AMD EPYC).", "phonopy, phonon density of states from given force constants (14 atoms): 2 s on 4 vCPUs (AMD EPYC).", "phonopy, phonon dispersion from given force constants (14 atoms): 2 s on 4 vCPUs (AMD EPYC).", "Together these used 7.0 vCPU-hours."]}}